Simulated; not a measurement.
{"material": "amorphous SiO₂/largely crystalline HfO₂ with an oxide layer of 75% In and 25% Ti", "family": "dipole layers between amorphous silica and largely crystalline hafnia", "design": {"dopant": "In", "codopant": "Ti", "share": 25}, "added_cations_1e14_per_cm2": {"In": 5.44, "Ti": 1.81}, "method": "Learned potentials made this structure. NEP89 quenched the two films, and PET-MAD relaxed them, and then, with every mass set to 25 u, melted the middle of the stack at 5000 K, held it at 3200 K for 4.5 ps, cooled it to 1400 K in 9 ps and then to 100 K, and relaxed it. r²SCAN at 500 eV (PAW, Γ point, dipole correction) then relaxed it for up to 12 steps, towards 0.12 eV/Å. Atoms tagged 0 stayed where the potentials put them, and those tagged 2 moved as one body. The undoped stacks' and crystalline oxides' values were calculated beforehand in the DFT code, with the same PAW files. A threshold shift is the vacuum step of a blank, which is the same stack with a layer of HfO₂, less this stack's.", "check_against_measurements": "This method missed its check: for six elements, differences between mean shifts were 0.32 V off, where 0.25 was allowed and predicting no change gives 0.44. That supports a large change's direction, and not its size. The other quantities are unchecked. No measured shift was compared for In. Measured with Ti alone, in other stacks: about +0.25 V for 1 nm of its oxide (Maeng et al., Applied Physics Letters 96, 082905, 2010).", "limits": "There is no silicon channel, gate metal or fixed charge, and the layer was put at the interface by hand. The potentials have no explicit long-range electrostatics. PET-MAD's energies favour large dipoles more than r²SCAN's do, so it probably exaggerates differences between layers. The slab's free faces can set its gap. The melt's height is fixed by an assumed volume for each oxide, which the added thickness mostly repeats.", "note": "This is one small glass. Its step scatters from glass to glass by 0.6 to 1.2 V, depending on the layer, so only the mean of many is a prediction. A state's shares are as the DFT code divides it among the atoms, and another division would give other shares.", "zero_of_the_shifts": "The blank only adds HfO₂ to HfO₂, which should shift nothing, yet its vacuum step lies 0.26 ± 0.05 V from that of the stack with no layer, for an unknown cause. So the zero of these shifts is unsure by about that much, and those from the blank were mostly more negative than the measured ones. This layer's mean shift is negative from the blank and positive from the stack with no layer, so the calculation doesn't show which way it moves a threshold.", "threshold_shift_of_all_cells_V": {"mean": -0.043, "standard_error": 0.065, "cells": 127, "mean_from_the_stack_with_no_layer": 0.22}, "r2SCAN": {"vacuum_step_hafnia_less_silica_eV": -1.312, "slab_gap_eV": 2.93, "highest_filled_state_shares": {"O": 0.91, "Si": 0.0, "Hf": 0.04, "In": 0.04, "Ti": 0.0}, "lowest_empty_state_shares": {"O": 0.52, "Si": 0.02, "Hf": 0.05, "In": 0.37, "Ti": 0.04}, "threshold_shift_V": -0.237, "largest_force_left_eV_per_angstrom": 0.971, "dopants": {"In": {"effective_coordination_number": 4.85, "oxygen_bond_angstrom": 2.138, "share_of_its_oxygens_on_Si": 0.25, "share_of_its_oxygens_on_Hf": 0.68}, "Ti": {"effective_coordination_number": 4.1, "oxygen_bond_angstrom": 1.871, "share_of_its_oxygens_on_Si": 0.38, "share_of_its_oxygens_on_Hf": 0.38}}, "Si_O_Si_bridges": 43, "oxygens_on_one_Si": 10, "O_O_bonds": 0}, "structure_from_the_learned_potentials": {"cell_angstrom": [10.5, 10.5, 29.0], "elements": "O O Si O O O O O O O Si O O O Si Si O O Si Si O O Si Si O O Si O Si Si O Si Si Si Si Si O Si Si O Si O Si O O O O O Si O O O O O O Si O O O O O O O Si O O Si O O O O O Hf O O Hf O O O O O Hf Hf Hf O Hf O O O O Hf O O O Hf O O Hf Hf O O O O O O O Hf O O O Hf Hf Hf O O O O O O O O Hf O O O Hf Hf Hf O Hf O Hf O O Hf O O O O Hf Hf Hf O O In O In In O O In In O O O Ti O O O Ti O In O O O", "tags": "010111010010110100001001011111000111000000000101000011110111110111111000211212212211112222212211112211211212211121122121221121121222211211221221111111111111111111111", "positions_angstrom": [[8.918, 8.432, 8.407], [3.244, 0.177, 12.369], [9.775, 1.052, 7.173], [7.239, 9.454, 10.086], [1.5, 4.936, 16.413], [5.123, 0.573, 10.716], [4.837, 8.443, 8.005], [5.779, 6.499, 12.756], [6.283, 1.078, 8.621], [0.777, 1.049, 6.586], [5.096, 7.804, 13.522], [5.702, 6.305, 5.577], [0.711, 0.227, 10.938], [5.003, 6.631, 10.032], [7.134, 6.383, 6.449], [0.113, 9.174, 16.693], [3.78, 4.45, 5.322], [2.109, 9.531, 5.461], [1.842, 8.138, 6.302], [5.511, 2.351, 7.975], [1.576, 7.752, 19.628], [2.535, 3.349, 7.275], [4.111, 5.93, 5.972], [8.157, 5.125, 10.264], [6.579, 3.515, 7.752], [1.691, 8.58, 11.848], [0.509, 1.405, 9.906], [3.941, 5.034, 11.818], [0.284, 9.442, 11.826], [8.46, 8.333, 9.94], [4.159, 5.885, 7.596], [8.142, 3.76, 7.474], [2.794, 3.078, 8.844], [4.271, 1.32, 11.861], [2.696, 4.062, 11.449], [10.237, 3.66, 11.892], [8.94, 2.442, 6.874], [2.239, 0.499, 6.159], [9.228, 8.556, 6.816], [8.087, 7.658, 6.047], [5.133, 6.892, 8.44], [8.111, 5.044, 6.449], [3.501, 2.99, 6.011], [4.367, 2.756, 9.044], [4.866, 2.257, 6.501], [10.452, 2.694, 10.645], [2.849, 6.98, 5.653], [6.638, 4.772, 10.891], [3.508, 9.333, 8.334], [3.264, 0.193, 7.44], [6.653, 6.576, 7.991], [2.259, 8.384, 7.871], [8.094, 6.753, 10.14], [1.271, 4.188, 12.278], [3.305, 2.573, 11.596], [3.139, 9.25, 11.554], [0.204, 7.961, 6.359], [2.38, 4.274, 9.853], [7.53, 1.42, 11.117], [1.455, 9.498, 15.915], [4.359, 8.428, 12.202], [0.635, 2.387, 15.037], [8.663, 4.085, 8.985], [6.627, 0.479, 10.124], [3.32, 9.439, 9.937], [9.296, 4.88, 11.395], [5.357, 5.74, 11.369], [1.917, 1.775, 9.222], [9.219, 9.702, 16.004], [9.102, 10.183, 6.564], [2.8, 1.732, 5.228], [9.939, 0.973, 8.793], [10.394, 7.907, 23.345], [5.156, 10.264, 19.975], [7.78, 0.725, 13.935], [6.893, 2.659, 23.347], [3.332, 2.327, 18.004], [1.646, 3.953, 23.719], [3.394, 1.184, 21.958], [6.142, 8.073, 17.586], [10.392, 9.159, 21.761], [3.394, 2.658, 23.345], [8.787, 1.078, 18.092], [8.691, 6.389, 17.655], [0.084, 7.672, 17.375], [10.361, 3.772, 19.721], [8.644, 1.514, 23.772], [3.394, 6.435, 21.96], [6.895, 6.434, 21.959], [8.642, 9.202, 23.719], [8.644, 5.322, 22.247], [6.992, 5.361, 18.213], [10.395, 6.437, 21.956], [1.643, 1.512, 23.77], [10.381, 3.562, 16.32], [10.295, 5.174, 18.201], [1.598, 5.074, 20.024], [1.777, 1.125, 18.597], [3.394, 7.908, 23.347], [5.143, 1.512, 23.771], [8.898, 1.938, 16.355], [7.143, 10.395, 17.904], [10.393, 1.185, 21.959], [8.47, 7.746, 19.185], [3.995, 7.627, 14.713], [5.144, 6.762, 23.771], [6.817, 9.016, 19.519], [6.893, 9.158, 21.763], [10.393, 3.909, 21.765], [3.524, 2.588, 14.984], [7.132, 9.0, 16.0], [5.11, 6.342, 18.27], [6.895, 7.907, 23.346], [1.719, 2.526, 20.039], [3.408, 5.044, 18.211], [5.14, 3.953, 23.72], [8.64, 3.954, 23.721], [6.722, 3.117, 14.726], [6.894, 1.185, 21.96], [5.168, 5.075, 20.041], [8.646, 6.762, 23.772], [5.144, 0.072, 22.246], [8.625, 4.671, 16.242], [1.762, 10.33, 20.143], [3.393, 3.908, 21.761], [3.348, 8.862, 19.629], [6.907, 3.801, 19.627], [1.642, 0.072, 22.244], [8.662, 4.928, 20.2], [5.143, 5.322, 22.247], [5.143, 9.202, 23.72], [8.642, 0.073, 22.246], [6.893, 3.907, 21.764], [5.089, 7.719, 19.821], [1.65, 6.2, 18.246], [1.642, 9.203, 23.717], [6.559, 2.753, 17.631], [8.597, 10.255, 20.057], [3.394, 9.157, 21.762], [10.394, 2.658, 23.347], [3.491, 3.611, 19.698], [1.643, 5.323, 22.247], [1.642, 6.762, 23.772], [0.255, 2.472, 18.033], [10.249, 8.817, 19.728], [9.288, 2.842, 12.973], [9.86, 0.884, 14.511], [3.473, 8.996, 16.155], [9.624, 8.652, 11.004], [10.327, 9.872, 13.277], [5.23, 1.587, 14.899], [5.138, 1.066, 18.204], [3.34, 7.513, 17.771], [5.174, 10.451, 16.158], [6.29, 8.66, 14.246], [7.499, 2.051, 12.875], [5.229, 2.548, 19.826], [5.294, 5.076, 16.377], [8.594, 2.528, 19.459], [6.86, 4.011, 16.274], [0.054, 10.269, 18.043], [3.384, 4.169, 16.119], [8.114, 7.324, 16.078], [3.254, 10.182, 18.061], [5.474, 1.768, 12.867]]}, "structure_after_r2SCAN": {"cell_angstrom": [10.5, 10.5, 29.0], "elements": "O O Si O O O O O O O Si O O O Si Si O O Si Si O O Si Si O O Si O Si Si O Si Si Si Si Si O Si Si O Si O Si O O O O O Si O O O O O O Si O O O O O O O Si O O Si O O O O O Hf O O Hf O O O O O Hf Hf Hf O Hf O O O O Hf O O O Hf O O Hf Hf O O O O O O O Hf O O O Hf Hf Hf O O O O O O O O Hf O O O Hf Hf Hf O Hf O Hf O O Hf O O O O Hf Hf Hf O O In O In In O O In In O O O Ti O O O Ti O In O O O", "tags": "010111010010110100001001011111000111000000000101000011110111110111111000211212212211112222212211112211211212211121122121221121121222211211221221111111111111111111111", "positions_angstrom": [[8.918, 8.432, 8.407], [3.276, 0.115, 12.38], [9.775, 1.052, 7.173], [7.238, 9.425, 10.091], [1.973, 5.219, 15.953], [5.14, 0.576, 10.715], [4.837, 8.443, 8.005], [5.925, 6.422, 12.621], [6.283, 1.078, 8.621], [0.777, 1.049, 6.586], [5.277, 7.739, 13.32], [5.702, 6.305, 5.577], [0.74, 0.195, 10.893], [4.984, 6.592, 10.016], [7.134, 6.383, 6.449], [0.657, 9.241, 16.326], [3.78, 4.45, 5.322], [2.109, 9.531, 5.461], [1.842, 8.138, 6.302], [5.511, 2.351, 7.975], [2.115, 7.74, 19.21], [2.535, 3.349, 7.275], [4.111, 5.93, 5.972], [8.171, 5.096, 10.248], [6.579, 3.515, 7.752], [1.758, 8.504, 11.767], [0.535, 1.386, 9.882], [3.992, 4.991, 11.852], [0.356, 9.373, 11.742], [8.456, 8.309, 9.932], [4.159, 5.885, 7.596], [8.142, 3.76, 7.474], [2.794, 3.078, 8.844], [4.312, 1.275, 11.897], [2.733, 4.021, 11.465], [10.283, 3.637, 11.853], [8.94, 2.442, 6.874], [2.239, 0.499, 6.159], [9.228, 8.556, 6.816], [8.087, 7.658, 6.047], [5.133, 6.892, 8.44], [8.111, 5.044, 6.449], [3.501, 2.99, 6.011], [4.367, 2.756, 9.044], [4.866, 2.257, 6.501], [10.525, 2.698, 10.6], [2.849, 6.98, 5.653], [6.64, 4.69, 10.784], [3.508, 9.333, 8.334], [3.264, 0.193, 7.44], [6.653, 6.576, 7.991], [2.259, 8.384, 7.871], [8.088, 6.729, 10.159], [1.297, 4.21, 12.245], [3.341, 2.533, 11.635], [3.187, 9.223, 11.513], [0.204, 7.961, 6.359], [2.423, 4.261, 9.876], [7.566, 1.382, 11.09], [1.974, 9.601, 15.521], [4.451, 8.391, 12.091], [1.145, 2.397, 14.631], [8.663, 4.085, 8.985], [6.642, 0.464, 10.114], [3.338, 9.472, 9.919], [9.279, 4.82, 11.401], [5.396, 5.649, 11.28], [1.946, 1.756, 9.217], [9.721, 9.821, 15.793], [9.102, 10.183, 6.564], [2.8, 1.732, 5.228], [9.939, 0.973, 8.793], [10.978, 7.872, 22.942], [5.72, 10.254, 19.614], [7.946, 0.609, 13.918], [7.478, 2.624, 22.945], [3.955, 2.236, 17.735], [2.231, 3.917, 23.316], [3.978, 1.148, 21.555], [6.634, 8.229, 17.196], [10.976, 9.123, 21.359], [3.978, 2.622, 22.942], [9.379, 1.07, 17.639], [9.279, 6.463, 17.15], [0.608, 7.727, 16.955], [10.924, 3.768, 19.295], [9.228, 1.478, 23.369], [3.978, 6.399, 21.557], [7.479, 6.398, 21.556], [9.227, 9.167, 23.317], [9.228, 5.286, 21.844], [7.591, 5.422, 17.794], [10.979, 6.401, 21.553], [2.227, 1.476, 23.367], [11.016, 3.668, 15.868], [10.85, 5.2, 17.817], [2.215, 5.05, 19.608], [2.322, 1.136, 18.252], [3.978, 7.873, 22.944], [5.728, 1.476, 23.368], [9.409, 2.046, 15.972], [7.677, 10.502, 17.507], [10.978, 1.15, 21.556], [8.995, 7.744, 18.741], [4.152, 7.424, 14.503], [5.729, 6.726, 23.369], [7.376, 9.029, 19.12], [7.477, 9.122, 21.36], [10.977, 3.874, 21.362], [3.685, 3.156, 15.007], [7.588, 9.158, 15.609], [5.689, 6.367, 17.886], [7.48, 7.871, 22.944], [2.244, 2.54, 19.647], [4.0, 5.077, 17.754], [5.724, 3.917, 23.317], [9.225, 3.918, 23.319], [7.017, 3.226, 14.358], [7.478, 1.149, 21.557], [5.738, 5.092, 19.625], [9.23, 6.726, 23.369], [5.728, 0.036, 21.844], [9.199, 4.758, 15.768], [2.32, 10.302, 19.782], [3.978, 3.873, 21.359], [3.895, 8.83, 19.259], [7.497, 3.849, 19.214], [2.227, 0.037, 21.841], [9.241, 4.921, 19.808], [5.728, 5.287, 21.844], [5.727, 9.167, 23.317], [9.227, 0.038, 21.844], [7.478, 3.872, 21.361], [5.675, 7.72, 19.433], [2.233, 6.176, 17.827], [2.226, 9.167, 23.315], [6.965, 2.903, 17.125], [9.163, 10.238, 19.639], [3.978, 9.121, 21.359], [10.978, 2.622, 22.945], [4.066, 3.66, 19.261], [2.227, 5.287, 21.844], [2.227, 6.726, 23.369], [0.853, 2.504, 17.579], [10.789, 8.772, 19.328], [9.426, 2.736, 12.923], [10.211, 1.01, 14.186], [3.971, 9.076, 15.875], [9.662, 8.608, 10.965], [10.461, 9.811, 13.211], [5.242, 2.008, 14.982], [5.763, 1.084, 17.946], [3.914, 7.513, 17.395], [5.517, 10.647, 15.858], [6.379, 8.632, 14.079], [7.587, 1.919, 12.895], [5.857, 2.596, 19.466], [5.945, 5.39, 15.921], [9.141, 2.549, 18.976], [7.388, 4.186, 15.868], [0.657, 10.287, 17.699], [3.931, 5.106, 15.249], [8.596, 7.486, 15.656], [3.734, 10.146, 17.735], [5.528, 1.675, 12.917]]}, "run_times": ["melt and quench of 2 cells with the learned potential PET-MAD, 64 runs (165 atoms): 2,012 to 5,506 s each on 4 vCPUs (AMD EPYC, Intel Xeon).", "r²SCAN relaxation, 127 runs (165 atoms): 102 to 1,129 s each on 16 vCPUs (AMD EPYC, Intel Xeon).", "HSE06 single point, 4 runs (165 atoms): 474 to 1,427 s each on 16 vCPUs (AMD EPYC, Intel Xeon)."]}